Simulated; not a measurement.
{"formula": "TlInTe2", "space_group": "I4/mcm", "property": "the band gap in LAK, TASK, mTASK or HLE17, semilocal stand-ins for a hybrid", "method": {"name": "a meta-GGA made for gaps, starting from the crystal as relaxed in r²SCAN+rVV10", "program": "VASP 6.6.1", "settings": {"functional": "LAK"}, "run_in": "LAK", "in_general": "Each meta-GGA is self-consistent on the ground state's structure and magnetic order, without spin–orbit coupling. In our tests against measured gaps, mean errors for s–p semiconductors and wide-gap insulators were: TASK +0.1 and −0.5 eV, mTASK +0.4 and +0.5, LAK −0.2 and −2.4, HLE17 −0.3 and −1.7, and r²SCAN −0.6 and −2.5. All were low for oxides with empty d shells, and TASK averaged −0.7 in oxides and fluorides. VASP gives the levels, and our own scripts find the band edges. Any check in GPAW calls Libxc through a wrapper of our own for LAK and HLE17, and makes some of its PAW files afresh."}, "structure": {"cell": {"a": 8.525, "c": 7.22}, "sites": [["Tl", "4a", 0, 0, 0.25], ["In", "4b", 0, 0.5, 0.25], ["Te", "8h", 0.1803, 0.6803, 0]], "relaxed_in": "r²SCAN+rVV10", "starting_structure": "a measured one from the Crystallography Open Database"}, "values": {"band_gap_in_LAK_in_eV": 1.0, "excess_of_the_least_direct_gap_over_the_band_gap_in_LAK_in_eV": 0.18}, "notes_on_the_results": {"notes": ["Band gap in LAK, by VASP, on the structure that r²SCAN+rVV10 gave: 1.00 eV, indirect, from the zone-boundary point k = (1, 0, 0) to a point near k = (0.5, 0.5, 0.25). The least direct gap is 1.18 eV, at a point near k = (1, 0, 0.1). Here k is in the reciprocal axes of the conventional cell.", "Band gap in r²SCAN+rVV10 itself, by our DFT code in the ground state: 0.71 eV, indirect, from the zone-boundary point k = (1, 0, 0) to a point near k = (0.5, 0.5, 0.26)."]}, "run_times": {"this_calculation": ["VASP, LAK ground state and band-edge search (8 atoms, 4×4×4 k-mesh): 4.1 min on 16 vCPUs (AMD EPYC)."]}}